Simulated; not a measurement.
{"formula": "Cs2Na3TlO4", "space_group": "P2_1/c", "property": "spin–orbit splittings at the band edges", "method": {"name": "r²SCAN with spin–orbit coupling", "program": "dft", "known_error": "In our tests on 11 semiconductors with no atom heavier than tellurium, r²SCAN's split-off energies were typically 5% under the measured ones (in Carrier and Wei, arXiv:cond-mat/0403409), while its gaps are usually too narrow, and its spin splittings have had only one test against measurement (Sakano et al., arXiv:1205.3005)."}, "notes": ["The bands, and so the gap, were made self-consistent with spin–orbit coupling, with no atom moved.", "The crystal has an inversion, which with time reversal keeps every level twofold, so no band's spins are split.", "The remaining notes are on the crystal's structure and ground state.", "The gap in r²SCAN is typically 20 to 30% too narrow, by our tests."], "structure": {"cell": {"a": 6.409, "b": 10.152, "c": 12.618, "beta": 111.15}, "sites": [["Cs", "4e", 0.216, 0.23, 0.1085], ["Cs", "4e", 0.2182, 0.002, 0.8641], ["Na", "4e", 0.1143, 0.7436, 0.198], ["Na", "4e", 0.1373, 0.0073, 0.4315], ["Na", "4e", 0.4089, 0.5254, 0.7945], ["Tl", "4e", 0.4022, 0.7199, 0.0631], ["O", "4e", 0.2357, 0.5586, 0.123], ["O", "4e", 0.2479, 0.1772, 0.3456], ["O", "4e", 0.2753, 0.5985, 0.6085], ["O", "4e", 0.2744, 0.6902, 0.8805]], "relaxed_in": "r²SCAN", "starting_structure": "a calculated one from the Materials Project"}, "values": {"r²SCAN_gap_without_the_coupling_eV": 2.04, "r²SCAN_gap_with_the_coupling_eV": 2.04, "valence_top_at": "Γ", "conduction_bottom_at": "Γ", "valence_spin_splitting_meV": 0, "valence_spin_splitting_coefficient_α_eV_Å": 0, "conduction_spin_splitting_meV": 0, "conduction_spin_splitting_coefficient_α_eV_Å": 0}, "ground_state": {"method": "r²SCAN", "program": "dft", "energy_above_hull_meV_per_atom": 0, "magnetic_order": "none"}, "notes_on_the_results": {"notes": ["Without the coupling, neither edge is a threefold level that lies clear of the other bands, so no split-off energy is given."]}, "run_times": {"this_property": ["r²SCAN+SOC single point with band energies (40 atoms, 16 k-points, with a search for the band edges over many further k-points): 49 s on 16 vCPUs (AMD EPYC)."]}}